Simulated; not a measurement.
{"formula": "NaV3O6", "space_group": "P-1", "property": "Bader charges", "method": {"name": "r²SCAN+U (U = 1 eV on V), with Bader's analysis of the density", "program": "our DFT code", "known_error": "In our tests on over 100 crystals, our DFT code's and VASP's mean charges of an element differed by 0.01 e in the median, and by about 0.3 e at most, in perchlorates, where our DFT code's match a calculation with all the electrons."}, "notes": ["Sites are numbered by element in the order of the structure's list, and are given only where an element's atoms differ by 0.05 e or more.", "A Bader charge is not an oxidation state: in a salt it's usually smaller, and in an alloy it also counts how the atoms share the space.", "Our own script averages the atoms' charges, and gives any maximum of the density on a bond between two like atoms of a non-metal or metalloid to those atoms.", "The remaining notes are on the crystal's structure and ground state.", "In our tests on oxides, the gap in r²SCAN with a U missed measured ones by 0.5 eV on average, and was about as often too wide as too narrow.", "r²SCAN+U can choose the wrong magnetic order, or give one to a crystal that really has none."], "values": {"mean_charges_e": {"Na": 0.88, "V": 2.12, "O": -1.2}, "charges_of_unlike_sites_e": {"V1": 1.99, "V2": 2.17, "V3": 2.19, "O1": -1.13, "O2": -1.19, "O3": -1.26, "O4": -1.21, "O5": -1.27, "O6": -1.18}, "mean_basin_volumes_Å3": {"Na": 8.3, "V": 7.3, "O": 13.2}}, "structure": {"cell": {"a": 2.976, "b": 8.321, "c": 9.264, "alpha": 73.17, "beta": 89.02, "gamma": 89.16}, "sites": [["Na", "2i", 0.2167, 0.3388, 0.4543], ["V", "2i", 0.2434, 0.6688, 0.9418], ["V", "2i", 0.2544, 0.0279, 0.3505], ["V", "2i", 0.2903, 0.2755, 0.791], ["O", "2i", 0.2387, 0.8101, 0.0769], ["O", "2i", 0.2396, 0.0865, 0.7092], ["O", "2i", 0.2562, 0.8729, 0.5532], ["O", "2i", 0.2544, 0.2188, 0.1898], ["O", "2i", 0.2572, 0.4434, 0.9116], ["O", "2i", 0.3261, 0.6158, 0.3462]], "relaxed_in": "r²SCAN+U (U = 1 eV on V)", "starting_structure": "a calculated one from the Alexandria database"}, "ground_state": {"method": "r²SCAN+U", "program": "our DFT code", "energy_above_hull_meV_per_atom": 51, "magnetic_order": "ferromagnetic"}, "run_times": {"this_property": ["Our DFT code, r²SCAN+U single point with Bader charges (20 atoms, 324 k-points, spin-polarised): 2.6 min on 16 vCPUs (Intel Xeon)."]}}